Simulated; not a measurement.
{"formula": "ScHf5Ru4", "space_group": "P4/mmm", "property": "orbital make-up of the electronic states", "method": {"name": "r²SCAN, with Löwdin's projections of the states", "program": "our DFT code", "known_error": "In our tests on 61 crystals, our DFT code and VASP agreed within 0.05 eV on a centre and 1 point on a share nine times in ten, but another choice of orbitals often changes a share by 10 to 60% of itself, and typically moves a centre by 0.1 eV, or by 0.3 for an early metal's d and 0.7 for a metal's p."}, "notes": ["Our DFT code projects the states on free atoms' orbitals, made orthogonal by Löwdin's method, and our own script averages over energy, so counts and shares are approximate.", "A shell's centre is the mean energy of the middle 80% of its filled states, over all its element's atoms, and its marks are the means around their 10% and 90% points. Its count includes its share of the bonds, so a formally empty shell has one too.", "Energies are from the Fermi level, and states are counted down to −12 eV, or −17 for Sc 3d and Hf 5d. A shell may have gaps between its marks, so its centre is a mean and needn't be a level. Weight in a distant band can pull a mark far out, and the centre too.", "Densities of states are of both spins, and are converged to about 5%, except beside narrow peaks and in dips. Those at the Fermi level are averaged over about 0.1 eV, so beside a steep edge they take in its tail.", "The rest of the states lies in shells that aren't named, such as most elements' outer s, or in no orbital, as between the atoms. Most metals' empty p shells aren't projected on, so their neighbours' counts and shares take in part of that weight.", "The d shell of Sc is wide enough to take in part of the neighbours' states, so its weight in the filled states and at the Fermi level can be too high.", "These states are calculated without spin–orbit coupling, which would split Hf 5d.", "The remaining notes are on the crystal's structure and ground state.", "r²SCAN can give a metal moments that are too large, or that the real one lacks, and can choose the wrong order."], "values": {"filled_shells": {"Sc 3d": {"electrons_per_atom": 1.9, "centre_eV": -1.25, "lower_mark_eV": -3.1, "upper_mark_eV": -0.4}, "Hf 5d": {"electrons_per_atom": 2.9, "centre_eV": -2.84, "lower_mark_eV": -4.7, "upper_mark_eV": -0.9}, "Ru 4d": {"electrons_per_atom": 7.4, "centre_eV": -3.0, "lower_mark_eV": -4.5, "upper_mark_eV": -1.7}}, "states_at_the_fermi_level_per_eV_per_atom": 0.31, "mean_states_per_eV_per_atom_in_ranges_from_the_fermi_level": {"−1.5 to 0 eV": 0.46, "−0.3 to 0 eV": 0.23, "0 to 0.3 eV": 0.73, "0 to 1.5 eV": 0.92}, "shares_at_the_fermi_level_percent": {"Hf 5d": 48, "Sc 3d": 18, "Ru 4d": 18, "the rest": 16}, "states_at_the_fermi_level_per_eV_per_atom_of_its_element": {"Sc 3d": 0.56, "Hf 5d": 0.3, "Ru 4d": 0.14}}, "structure": {"cell": {"a": 3.236, "c": 17.29}, "sites": [["Sc", "1a", 0, 0, 0], ["Hf", "1d", 0.5, 0.5, 0.5], ["Hf", "2h", 0.5, 0.5, 0.1275], ["Hf", "2h", 0.5, 0.5, 0.3135], ["Ru", "2g", 0, 0, 0.2192], ["Ru", "2g", 0, 0, 0.4065]], "relaxed_in": "r²SCAN", "starting_structure": "a calculated one from the Alexandria database"}, "ground_state": {"method": "r²SCAN", "program": "our DFT code", "energy_above_hull_meV_per_atom": 54, "magnetic_order": "antiferromagnetic"}, "notes_on_the_results": {"notes": ["Within 1.5 eV of the Fermi level the density of states, per eV and atom and averaged over about 0.1 eV, is highest (1.17) at +1.20 eV. Within 1.5 eV of the Fermi level it is lowest (0.23) at −0.15 eV."]}, "run_times": {"this_property": ["Our DFT code, r²SCAN single point with density of states (10 atoms, 363 k-points, 1,600-point k-mesh for the density of states, spin-polarised): 89 s on 16 vCPUs (AMD EPYC)."]}}